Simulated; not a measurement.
{"formula": "MgIn2HfO6", "space_group": "R3", "property": "band gap", "method": {"name": "HSE06, without phonons or spin–orbit coupling, but for the values that name the coupling", "program": "dft"}, "notes": ["HSE06's band edges were sought on its k-mesh, at points where the ground state's bands lie at or near their edges, and where its own levels pointed to a narrower gap. So a place that symmetry doesn't fix is usually taken from those bands, and is only rough.", "The change that spin–orbit coupling makes to the gap is from HSE06 made self-consistent with it.", "Coordinates of k are in the reciprocal axes of the conventional cell."], "structure": {"cell": {"a": 5.39, "c": 14.407}, "sites": [["Mg", "3a", 0, 0, 0], ["In", "3a", 0, 0, 0.2149], ["In", "3a", 0, 0, 0.7115], ["Hf", "3a", 0, 0, 0.5001], ["O", "9b", 0.0167, 0.7124, 0.6015], ["O", "9b", 0.0225, 0.3748, 0.7693]], "relaxed_in": "r²SCAN", "starting_structure": "a calculated one from the Alexandria database"}, "values": {"band_gap_eV": 4.18, "gap_type": "indirect, but nearly direct", "valence_top_at": "near k = (0, 0, 0.43)", "conduction_bottom_at": "Γ", "least_direct_gap_eV": 4.21, "least_direct_gap_at": "Γ", "band_gap_with_spin_orbit_eV": 4.17, "gap_type_with_spin_orbit": "indirect", "least_direct_gap_with_spin_orbit_eV": 4.21}, "ground_state": {"method": "r²SCAN", "program": "dft", "energy_above_hull_meV_per_atom": 59, "band_gap_eV": 3.24, "band_gap_with_spin_orbit_eV": 3.24, "magnetic_order": "none"}, "notes_on_the_results": {"notes": ["At their nearest, the two edges' k-points lie 0.19 Å⁻¹ apart."], "on_the_method": {"known_error": "In our tests on crystals other than halides to which it gave 4 to 6 eV, HSE06 missed 14 measured band gaps by 0.4 eV on average, nearly always too narrow, and 28 edges of absorption by as much, either way."}}, "run_times": {"this_property": ["HSE06 single point with band energies, 2 runs (10 atoms): 14 s (3×3×3 k-mesh, bands at 1 k-point) and 24 s (50 k-points, bands at 3 k-points) on 16 vCPUs (AMD EPYC).", "HSE06+SOC single point with band energies (10 atoms, 3×3×3 k-mesh, bands at 1 k-point): 73 s on 16 vCPUs (AMD EPYC).", "Together these used 30 vCPU-minutes."]}}